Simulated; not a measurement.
{"formula": "YFeGa", "space_group": "C2/m", "property": "Bader charges", "method": {"name": "r²SCAN, with Bader's analysis of the density", "program": "our DFT code", "known_error": "In our tests on over 100 crystals, our DFT code's and VASP's mean charges of an element differed by 0.01 e in the median, and by about 0.3 e at most, in perchlorates, where our DFT code's match a calculation with all the electrons."}, "notes": ["A Bader charge is not an oxidation state: in a salt it's usually smaller, and in an alloy it also counts how the atoms share the space.", "Our own script averages the atoms' charges, and gives any maximum of the density on a bond between two like atoms of a non-metal or metalloid to those atoms.", "Electrons between the atoms, as in an electride, count as an atom's unless the density has a maximum there.", "The remaining notes are on the crystal's structure and ground state.", "r²SCAN puts the magnetic metals Cr, Fe and Co too low in energy beside many of their compounds, so one that has been made can seem unstable, most of all where that element is among its competing phases.", "r²SCAN can give a metal moments that are too large, or that the real one lacks, and can choose the wrong order."], "caution": "The crystal's structure or ground state is in some doubt; see the notes after the results.", "structure": {"cell": {"a": 11.478, "b": 4.057, "c": 5.121, "beta": 102.12}, "sites": [["Y", "4i", 0.1169, 0, 0.3209], ["Fe", "4i", 0.2117, 0, 0.8841], ["Ga", "4i", 0.4109, 0, 0.1943]], "relaxed_in": "r²SCAN", "starting_structure": "a calculated one from the Alexandria database"}, "values": {"mean_charges_e": {"Y": 1.53, "Fe": -0.7, "Ga": -0.83}, "mean_basin_volumes_Å3": {"Y": 17.0, "Fe": 18.1, "Ga": 23.1}}, "ground_state": {"method": "r²SCAN", "program": "our DFT code", "energy_above_hull_meV_per_atom": 243, "magnetic_order": "ferromagnetic", "kind_of_order_is_decided_in_this_method": false}, "notes_on_the_results": {"notes": ["The remaining notes are on the crystal's structure and ground state.", "Another structure of this formula, one built by analogy with a form of YNiGa, in space group Pnma, lies 63 meV per atom below the crystal.", "The magnetic order is undecided, since the lowest states are too close to rank with confidence."]}, "run_times": {"this_property": ["Our DFT code, r²SCAN single point with Bader charges (6 atoms, 1,024 k-points, spin-polarised): 52 s on 16 vCPUs (Intel Xeon)."]}}